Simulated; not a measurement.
{"formula": "SrHo2S4", "space_group": "Pnma", "property": "elastic stiffness", "method": {"name": "r²SCAN, from the stresses under strains of about 1% with the atoms relaxed, at 0 K", "program": "our DFT code", "known_error": "In our tests of r²SCAN on semiconductors and insulators without moments, the bulk modulus was typically 6% from the measured one (167 crystals), and the shear modulus 4%, mostly too high (57)."}, "notes": ["The constants are the independent ones, in Voigt's notation, with x along a and y in the plane of a and b.", "The first three moduli are a polycrystal's, as Hill's means of Reuss's and Voigt's bounds, and they give the sound speeds and the Debye temperature. The hydrostatic bulk modulus is a single crystal's, in the limit of zero pressure. The minimum conductivity is Cahill's estimate of what vibrations alone would carry in the same solid fully disordered, at high temperature, and isn't the crystal's.", "An elastically stable crystal can still have unstable vibrations.", "With 4f held in the core, any softening from those electrons' order or their response to a strain is left out. In our tests on 19 such crystals of trivalent lanthanides, eight of them elements, the bulk modulus was typically 4% from the measured one.", "The remaining notes are on the crystal's structure and ground state.", "Ho is calculated as trivalent, with its 4f electrons held in the core, so their moment and levels are left out. Its PAW file is pslibrary's, regenerated with an added f projector that was set by agreement with VASP.", "The gap in r²SCAN is usually too narrow, but the 4f levels that are left out, above all Pr's and Tb's, can really lie inside a wide gap, and make the real one narrower still."], "structure": {"cell": {"a": 11.998, "b": 3.967, "c": 14.274}, "sites": [["Sr", "4c", 0.2417, 0.25, 0.1624], ["Ho", "4c", 0.066, 0.25, 0.3896], ["Ho", "4c", 0.0817, 0.25, 0.8996], ["S", "4c", 0.0864, 0.25, 0.5777], ["S", "4c", 0.2936, 0.25, 0.8275], ["S", "4c", 0.3715, 0.25, 0.5275], ["S", "4c", 0.4757, 0.25, 0.2841]], "relaxed_in": "r²SCAN", "starting_structure": "a calculated one from the Materials Project"}, "values": {"bulk_modulus_GPa": 66.1, "shear_modulus_GPa": 35.8, "young_modulus_GPa": 91.0, "poisson_ratio": 0.27, "elastically_stable": true, "elastic_constants_GPa": {"C11": 95.3, "C12": 36.8, "C13": 39.9, "C22": 136, "C23": 46.4, "C33": 127, "C44": 43.3, "C55": 27.9, "C66": 32.8}, "density_g_per_cm3": 5.34, "hydrostatic_bulk_modulus_GPa": 65.1, "bulk_modulus_bounds_GPa": [65.1, 67.1], "shear_modulus_bounds_GPa": [35.2, 36.4], "universal_anisotropy_index": 0.2, "bulk_over_shear_modulus": 1.84, "young_moduli_along_x_y_z_GPa": [78.6, 113, 102], "linear_compressibilities_along_x_y_z_per_TPa": [7.21, 3.99, 4.16], "longitudinal_sound_speed_km_per_s": 4.62, "transverse_sound_speed_km_per_s": 2.59, "mean_sound_speed_km_per_s": 2.88, "debye_temperature_K": 297, "minimum_lattice_thermal_conductivity_W_per_m_K": 0.65}, "measured": ["Measured: density 5.37 g/cm³ (CaFe2O4 type, X-ray density)."], "ground_state": {"method": "r²SCAN", "program": "our DFT code", "energy_above_hull_meV_per_atom": 0, "magnetic_order_without_4f_moments": "none"}, "run_times": {"this_property": ["Our DFT code, r²SCAN relaxation in a fixed cell for the elastic constants, 7 runs (28 atoms, 32 k-points): from 18 s (1 step) to 84 s (5 steps) on 16 vCPUs, summing to 5.8 min."]}}